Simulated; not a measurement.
{"formula": "AgCd2GaS4", "space_group": "Pmn2_1", "property": "relaxed structure and ground state", "method": {"name": "PBE+D3", "program": "dft", "in_general": "The crystal is relaxed with density functional theory in a plane-wave PAW code, using PBE+D3, with spin. That is PBE, a GGA functional, with the D3(BJ) correction for dispersion forces. DFT starts from a learned potential's guess (PET-MAD or PET-OMat) where that lies near the starting structure, and from the starting structure too where the guess goes far. A few collinear magnetic orders are tried wherever a moment survives, and the relaxation keeps the starting symmetry unless such an order lowers it. All this is at 0 K, for perfectly ordered crystals, without zero-point energy, spin–orbit coupling or a Hubbard U."}, "structure": {"cell": {"a": 8.117, "b": 6.902, "c": 6.617}, "sites": [["Ag", "2a", 0, 0.1593, 0], ["Cd", "4b", 0.2472, 0.3242, 0.4957], ["Ga", "2a", 0, 0.8229, 0.5006], ["S", "2a", 0, 0.135, 0.6182], ["S", "2a", 0, 0.8225, 0.1548], ["S", "4b", 0.2352, 0.6746, 0.6131]], "relaxed_in": "PBE+D3", "starting_structure": "a measured one from the Crystallography Open Database", "before_relaxation": {"space_group": "Pmn2_1", "cell": {"a": 8.139, "b": 6.939, "c": 6.601}, "sites": [["Ag", "2a", 0, 0.161, 0], ["Cd", "4b", 0.2477, 0.3264, 0.4972], ["Ga", "2a", 0, 0.8257, 0.5002], ["S", "2a", 0, 0.1394, 0.6132], ["S", "2a", 0, 0.8222, 0.1461], ["S", "4b", 0.2357, 0.6725, 0.6132]]}}, "values": {"volume_Å3_per_atom": 23.17, "density_g_per_cm3": 4.75, "formation_energy_eV_per_atom": -0.579, "band_gap_eV": 1.12, "least_direct_gap_eV": 1.12, "magnetic_order": "none"}, "measured": ["Measured at an unlisted temperature: a = 8.139 Å, b = 6.939 Å and c = 6.601 Å (Pervukhina et al., Acta Crystallographica E, 2005; COD 2205826). The relaxed volume is 0.6% smaller. In the measured cell, the relaxed fractional coordinates put every atom within 0.05 Å of its measured place."], "notes_on_the_results": {"notes": ["Relaxed AgCd₂GaS₄: space group Pmn2_1, 16 atoms in the primitive cell, 23.17 Å³ per atom, 4.75 g/cm³", "Neighbours: Ag has 4 S (1 at 2.53, 1 at 2.54 and 2 at 2.55 Å) [AgS₄ tetrahedron, angles 107 to 115°]. Cd has 4 S (1 at 2.52, 1 at 2.53 and 2 at 2.54 Å) [CdS₄ tetrahedron]. Ga has 4 S at 2.29 Å [GaS₄ tetrahedron]. S1 has 1 Ga at 2.29 Å, 2 Cd at 2.53 Å and 1 Ag at 2.53 Å. S2 has 1 Ga at 2.29 Å, 2 Cd at 2.52 Å and 1 Ag at 2.54 Å. S3 has 1 Ga at 2.29 Å, 2 Cd at 2.54 Å and 1 Ag at 2.55 Å. The shortest Ag–Cd distance is 3.92 Å and Cd–Ga 3.98 Å.", "Formation energy: −0.579 eV per atom, from fcc Ag (space group Fm-3m), hcp Cd (space group P6_3/mmc), α-Ga (space group Cmce) and orthorhombic S₈ (space group Fddd).", "Magnetism: no moments survive from a start with parallel spins.", "Band gap (PBE+D3): 1.12 eV, direct, at Γ."]}, "run_times": {"this_calculation": ["PBE+D3 single point, 2 runs (16 atoms): 36 s (36 k-points, spin-polarised) and 40 s (120 k-points) on 4 vCPUs (Intel Xeon).", "PBE+D3 relaxation (16 atoms, 36 k-points, 5 steps): 34 s on 4 vCPUs (Intel Xeon).", "PBE+D3 single point with band energies (16 atoms, 36 k-points, bands at 66 k-points): 13 s on 16 vCPUs (AMD EPYC).", "PBE+D3 single point with band energies (16 atoms, 36 k-points, bands at 4 k-points): 21 s on 4 vCPUs (AMD EPYC).", "s-dftd3, D3 dispersion energies at several volumes (16 atoms): 1 s on 4 vCPUs (AMD EPYC).", "Together these used 12 vCPU-minutes."]}}